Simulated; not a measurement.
{"formula": "BiMnSbO6", "space_group": "P-31c", "property": "dielectric response", "method": {"name": "r²SCAN+U (U = 1.7 eV on Mn) finite displacements for the vibrations and the Born charges, by forces and Berry phases, and PBEsol+U (U = 3.9 eV on Mn) perturbation theory for the electronic permittivity, at 0 K, in its magnetic order and averaged over that order's domains", "program": "dft", "known_error": "In our tests on magnetic insulators, nearly all with a U, PBEsol's electronic permittivity on its own structures was typically 17% above the measured one (17 crystals, whose mean errors ran from 5 to 40%), and in CrN, where it stood in as it does here, both permittivities were about 35% above those of one measured film."}, "notes": ["The indices and the reflectance, at normal incidence, hold well below the gap and above the vibrations, and the polarisability is by Clausius and Mossotti's relation. A single permittivity is a mean over directions, and the single index and the reflectance follow from the mean electronic permittivity. The principal indices are listed lowest first, and the birefringence is their spread.", "Tensors have x along a and y in the plane of a and b, and a Born tensor is that of the atom at its site's listed position, with a row for each direction of the field.", "The listed frequencies are harmonic, at Γ and transverse, with each degenerate set given once. Stability away from Γ wasn't calculated.", "The values leave out spin–orbit coupling.", "The remaining notes are on the crystal's structure and ground state.", "In our tests on oxides, the gap in r²SCAN with a U missed measured ones by 0.5 eV on average, and was about as often too wide as too narrow.", "With spin–orbit coupling a gap in r²SCAN+U is usually too narrow, so it needn't be nearer the real one than the gap without.", "r²SCAN+U can choose the wrong magnetic order, or give one to a crystal that really has none."], "caution": "Some of these results are doubtful; see the notes after them.", "values": {"static_permittivity": 27.6, "electronic_permittivity": 6.84, "ionic_permittivity": 20.8, "refractive_index": 2.61, "principal_refractive_indices": [2.556, 2.644, 2.644], "birefringence": 0.088, "reflectance_below_the_gap": 0.2, "electronic_polarisability_Å3_per_formula_unit": 18.0, "static_permittivity_tensor": [[24.1, 0, 0], [0, 24.1, 0], [0, 0, 34.5]], "electronic_permittivity_tensor": [[6.99, 0, 0], [0, 6.99, 0], [0, 0, 6.53]], "born_charges_e": [{"site": "Bi", "mean": 5.46, "tensor": [[4.94, 0.4, 0], [-0.4, 4.94, 0], [0, 0, 6.5]]}, {"site": "Mn", "mean": 4.23, "tensor": [[4.57, 0, 0], [0, 4.57, 0], [0, 0, 3.55]]}, {"site": "Sb", "mean": 4.74, "tensor": [[5.46, 0, 0], [0, 5.46, 0], [0, 0, 3.29]]}, {"site": "O", "mean": -2.4, "tensor": [[-2.2, -0.29, 0.21], [-0.34, -2.79, -1.41], [0.27, -1.36, -2.22]]}], "infrared_active_frequencies_cm-1": [75, 106, 108, 175, 207, 234, 307, 363, 450, 479, 514, 515, 570, 620], "permittivity_that_each_adds": [0.17, 6.98, 5.98, 0.21, 0.19, 1.01, 1.19, 0.36, 2.58, 0.51, 0.3, 1.04, 0.09, 0.15], "other_optical_frequencies_cm-1": [101, 133, 147, 189, 239, 303, 316, 321, 345, 383, 486, 520, 555, 556, 616, 617, 658, 664, 671, 690], "highest_polar_longitudinal_frequency_cm-1": 669}, "structure": {"cell": {"a": 5.138, "c": 9.971}, "sites": [["Bi", "2b", 0, 0, 0], ["Mn", "2c", "1/3", "2/3", 0.25], ["Sb", "2d", "2/3", "1/3", 0.25], ["O", "12i", 0.0112, 0.3765, 0.1426]], "relaxed_in": "r²SCAN+U (U = 1.7 eV on Mn)", "starting_structure": "a guess, made by putting other elements into another crystal's structure, and relaxing or resizing it with learned potentials"}, "ground_state": {"method": "r²SCAN+U", "program": "dft", "energy_above_hull_meV_per_atom": 0, "magnetic_order": "antiferromagnetic"}, "notes_on_the_results": {"notes": ["Those differ slightly, which adds to the error of any difference between the runs, and can by itself fail a check.", "Perturbation theory here doesn't take r²SCAN with spin, so the electronic permittivity is PBEsol+U's, on the same structure. HSE06 gave no electronic permittivity. The response to a field didn't converge with the k-points of our usual mesh, and no finer one was run. So PBEsol stood in for HSE06, with a U of 3.9 eV on Mn. In our tests PBEsol+U's value was 8 to 34% above HSE06's in seven magnets, and 81% in one with a narrow gap, so it doesn't compare well with another crystal's in HSE06.", "Of the 20.8 that the ions add to the mean permittivity, 6.98 comes from the vibration at 106 cm⁻¹ (kinetic energy 55% Bi, 27% O and 12% Sb), 5.98 from that at 108 cm⁻¹ (57% Bi, 19% Sb and 17% O) and 2.58 from that at 450 cm⁻¹ (64% O and 36% Mn). The lowest vibration that adds 0.1 or more is at 75 cm⁻¹ (99% Bi), and adds 0.17. The polar vibrations' mean frequency, weighted by what each adds and taken over inverse squares, is 130 cm⁻¹.", "The lowest optical vibration's kinetic energy is 99% Bi, and the highest one's 74% O and 18% Mn.", "The structure's symmetry forbids piezoelectricity.", "For comparison, the crystal was relaxed again and calculated wholly in PBEsol, with a U of 3.9 eV on Mn. Its volume there is 0.1% smaller. Its gap on the k-mesh is then 1.22 eV. That gives a mean electronic permittivity of 6.96 and a static one of 25.4, with the lowest vibration at 77 cm⁻¹. That relaxation, and any run in PBEsol with phonons or Berry phases, count in this record's times, but not in its values.", "A separate calculation in HSE06, on the structure that is given, and free to go on to a finer k-mesh, gave a mean electronic permittivity of 5.57.", "The remaining notes are on the crystal's structure and ground state.", "The ground state's band edges weren't searched for again with spin–orbit coupling, so its gap with that may be too wide."]}, "run_times": {"this_property": ["r²SCAN+U finite-difference Γ-point phonons with their ground state (36 atoms, 45 k-points, spin-polarised): 11 min on 16 vCPUs (AMD EPYC).", "r²SCAN+U single point with Berry-phase polarisation, 28 runs (36 atoms, 72 k-points, spin-polarised): 37 s to 3.1 min each on 16 vCPUs, summing to 48 min.", "HSE06 single point (36 atoms, 12 k-points, spin-polarised): 37 s on 16 vCPUs (AMD EPYC).", "HSE06 DFPT permittivity and Born charges with their ground state (36 atoms, 12 k-points, spin-polarised): 55 min on 32 vCPUs (AMD EPYC).", "PBEsol+U single point (36 atoms, 24 k-points, spin-polarised): 29 s on 4 vCPUs (AMD EPYC).", "PBEsol+U single point, 2 runs (36 atoms, 90 k-points, spin-polarised): 23 to 40 s each on 16 vCPUs.", "PBEsol+U single point with band energies, 4 runs (36 atoms, 90 k-points, spin-polarised): from 24 s (bands at 20 k-points) to 53 s (bands at 75 k-points) on 16 vCPUs (AMD EPYC), summing to 2.5 min.", "PBEsol+U DFPT permittivity and Born charges with their ground state (36 atoms, 12 k-points, spin-polarised): 5.7 min on 16 vCPUs (Intel Xeon).", "PBEsol+U DFPT permittivity and Born charges with their ground state (36 atoms, 54 k-points, further k-points of its own for the field's response, spin-polarised): 3.2 min on 16 vCPUs (AMD EPYC).", "PBEsol+U relaxation (36 atoms, 24 k-points, spin-polarised, 7 steps): 22 s on 16 vCPUs (AMD EPYC).", "PBEsol+U DFPT Γ-point phonons, permittivity and Born charges with their ground state (36 atoms, 54 k-points, further k-points of its own for the field's response, spin-polarised): 21 min on 16 vCPUs (Intel Xeon).", "Together these used 54 vCPU-hours."]}}